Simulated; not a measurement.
{"formula": "La3MnPd12", "space_group": "P4/mmm", "property": "altermagnetism and spin splitting", "method": {"name": "r²SCAN", "program": "dft", "known_error": "Its classing of a given order agreed with a second analysis for all 137 antiferromagnets in our tests, so it is as sure as the calculated order and structure."}, "notes": ["These values belong to the calculated collinear order, which may well not be the real one, and another order would have others.", "In the calculated order, spins are opposed in half of the Mn–Mn pairs at 4.17 Å and in all at 5.90 Å. The real crystal's pattern can be another.", "The remaining notes are on the crystal's structure and ground state.", "r²SCAN can give a metal moments that are too large, or that the real one lacks, and can choose the wrong order."], "caution": "The crystal's structure or ground state is in some doubt; see the notes after the results.", "values": {"is_altermagnet": false, "largest_spin_moment_within_a_sphere_μB": 4.28}, "structure": {"cell": {"a": 4.172, "c": 16.229}, "sites": [["La", "1a", 0, 0, 0], ["La", "2g", 0, 0, 0.2621], ["Mn", "1b", 0, 0, 0.5], ["Pd", "1c", 0.5, 0.5, 0], ["Pd", "1d", 0.5, 0.5, 0.5], ["Pd", "2h", 0.5, 0.5, 0.259], ["Pd", "4i", 0, 0.5, 0.1296], ["Pd", "4i", 0, 0.5, 0.3902]], "relaxed_in": "r²SCAN", "starting_structure": "a calculated one from the Alexandria database"}, "ground_state": {"method": "r²SCAN", "program": "dft", "energy_above_hull_meV_per_atom": 24, "magnetic_order": "antiferromagnetic"}, "notes_on_the_results": {"notes": ["It isn't an altermagnet, since a translation takes one spin's atoms to the other's, which makes the two spins' bands the same at every k-point. None of the orders that were searched is one.", "The remaining notes are on the crystal's structure and ground state.", "A non-collinear magnetic order, of which none was calculated, is likely to be lower."]}}